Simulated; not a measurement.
{"formula": "CeNi2Sn2", "space_group": "P4/nmm", "property": "plasma frequency and Fermi velocity", "method": {"name": "r²SCAN", "program": "The DFT code and BoltzTraP2 26.3.1", "known_error": "In our tests on 28 metals, its plasma frequencies missed the measured ones by 13% in the median and were mostly too high, most of all in the magnets Fe and FeSn, at 1.7 and 2.6 times the measured."}, "notes": ["BoltzTraP2 interpolated the bands from 11907 irreducible k-points. The sums over the Fermi surface are at 300 K, without spin–orbit coupling. The plasma frequency is Drude's, unscreened. All electrons are taken to have one mean free path λ, which isn't calculated. Correlations that make electrons heavier are left out.", "These are the figures of the magnetic order that is given, and can change much with that order.", "Where Ce's 4f states lie at the Fermi level, their correlation can make the real velocity and plasma frequency far lower.", "The remaining notes are on the crystal's structure and ground state.", "r²SCAN leaves the 4f electron of trivalent Ce at the Fermi level, which can make an insulator a metal. A partly filled 4f shell has several states in r²SCAN, and a calculation can end in one that is up to 0.1 eV per atom above the lowest.", "r²SCAN can give a metal moments that are too large, or that the real one lacks, and can choose the wrong order."], "values": {"plasma_frequency_eV": 3.29, "rms_fermi_velocity_1e5_m_per_s": 3.61, "resistivity_times_mean_free_path_1e-16_ohm_m2": 17.7, "lowest_plasma_frequency_eV": 3.08, "highest_plasma_frequency_eV": 3.38, "resistivity_times_mean_free_path_along_best_axis_1e-16_ohm_m2": 16.7, "resistivity_times_mean_free_path_along_worst_axis_1e-16_ohm_m2": 20.3}, "structure": {"origin_choice": 2, "cell": {"a": 4.446, "c": 10.051}, "sites": [["Ce", "2c", 0.25, 0.25, 0.239], ["Ni", "2a", 0.75, 0.25, 0], ["Ni", "2c", 0.25, 0.25, 0.6267], ["Sn", "2b", 0.75, 0.25, 0.5], ["Sn", "2c", 0.25, 0.25, 0.8756]], "relaxed_in": "r²SCAN", "starting_structure": "a calculated one from the Materials Project"}, "ground_state": {"method": "r²SCAN", "program": "dft", "energy_above_hull_meV_per_atom": 0, "magnetic_order": "antiferromagnetic"}, "notes_on_the_results": {"notes": ["The plasma frequency is 3.38 eV in the ab plane and 3.08 along c, with a root mean square of 3.29. On their own k-mesh, these sums have 0.63 states per eV and atom at the Fermi level.", "The resistivity times λ is 16.7 × 10⁻¹⁶ Ω m² in the ab plane and 20.3 along c, with a harmonic mean of 17.7."]}, "run_times": {"this_property": ["r²SCAN single point with band energies, 64 runs (20 atoms, 216 k-points, spin-polarised): from 1.7 min (bands at 107 k-points) to 28 min (bands at 340 k-points) on 16 vCPUs, summing to 16 h.", "BoltzTraP2, band interpolation and Boltzmann transport, 5 runs (20 atoms, 30 bands): from 4 s (50 irreducible k-points) to 19 s (1,690 irreducible k-points) on 4 vCPUs, summing to 42 s.", "BoltzTraP2, band interpolation and Boltzmann transport, 2 runs (20 atoms, 30 bands): 72 s (4,275 irreducible k-points) and 14 min (11,907 irreducible k-points) on 32 vCPUs.", "Together these used 261 vCPU-hours."]}}